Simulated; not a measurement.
{"formula": "ZrSiO4", "space_group": "I4_1/amd", "property": "core-level binding energy in X-ray photoemission", "of": {"line": "Zr 3d5/2"}, "method": {"name": "HSE06 without the valence electrons' spin–orbit coupling, with a core electron taken out of one atom in a supercell of 48 atoms, and the valence electrons relaxed (ΔSCF)", "program": "dft", "known_error": "In our tests without moments, this calculation in HSE06 put 15 measured lines of elements past Ti too low by 0.4 to 2.8 eV, so only differences between one element's crystals should be set against measurements."}, "notes": ["The hole leaves the supercell charged. The DFT code adds 0.66 eV for its periodic images, with the electrons' permittivity of 3.8 to 4.0 that it gives in r²SCAN.", "Counted from the valence band's top, an energy tells as much of that top as of the atom's charge, and a spectrum that is counted from the Fermi level would lie higher.", "The energies are the calculation's own, with no measured line to set their scale. In the supercell, the DFT code's search for a lower state of the electrons was off. Satellites, vibrations and surfaces are left out.", "The remaining notes are on the crystal's structure and ground state.", "The gap in r²SCAN is typically 20 to 30% too narrow, by our tests."], "structure": {"origin_choice": 2, "cell": {"a": 6.624, "c": 5.989}, "sites": [["Zr", "4a", 0, 0.75, 0.125], ["Si", "4b", 0, 0.25, 0.375], ["O", "16h", 0, 0.066, 0.1959]], "relaxed_in": "r²SCAN", "starting_structure": "a measured one from the Crystallography Open Database"}, "values": {"binding_energy_from_the_valence_band_top_eV": 178.41, "counted_from": "the valence band's top"}, "ground_state": {"method": "r²SCAN", "program": "dft", "energy_above_hull_meV_per_atom": 0, "magnetic_order": "none"}, "notes_on_the_results": {"notes": ["The same calculation in plain r²SCAN gives 180.34 eV. Part of that difference is the core's own, and alike in all of the element's crystals."]}, "run_times": {"this_property": ["HSE06 single point (12 atoms, 32 k-points): 8 s on 16 vCPUs (AMD EPYC).", "r²SCAN DFPT permittivity and Born charges with their ground state (12 atoms, 4×4×4 k-mesh, 4×4×4 k-mesh for the density and further k-points of its own for the field's response): 8 s on 4 vCPUs (AMD EPYC).", "pydefect, image-charge correction: 2 s on 4 vCPUs (Intel Xeon).", "HSE06 ΔSCF core-level binding energy from a ground state and a spin-polarised core-hole run (48 atoms, 2×2×2 k-mesh): 2.6 min on 16 vCPUs (AMD EPYC).", "r²SCAN single point (12 atoms, 32 k-points): 4 s on 4 vCPUs (AMD EPYC).", "r²SCAN ΔSCF core-level binding energy from a ground state and a spin-polarised core-hole run (48 atoms, 2×2×2 k-mesh): 17 s on 16 vCPUs (AMD EPYC).", "Together these used 50 vCPU-minutes."]}}